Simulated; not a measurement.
{"formula": "RbK2NaCl4", "space_group": "Cmcm", "property": "band gap", "method": {"name": "HSE06, without phonons or spin–orbit coupling, but for the values that name the coupling", "program": "dft"}, "values": {"band_gap_eV": 6.1, "gap_type": "direct", "valence_top_at": "Γ", "conduction_bottom_at": "Γ", "least_direct_gap_eV": 6.1, "band_gap_with_spin_orbit_eV": 6.08}, "structure": {"cell": {"a": 4.463, "b": 14.819, "c": 14.935}, "sites": [["Rb", "4c", 0, 0.1249, 0.25], ["K", "8f", 0, 0.3698, 0.0471], ["Na", "4c", 0, 0.8619, 0.25], ["Cl", "4a", 0, 0, 0], ["Cl", "4c", 0, 0.4555, 0.25], ["Cl", "8f", 0, 0.2599, 0.6239]], "relaxed_in": "r²SCAN+rVV10", "starting_structure": "a calculated one from the Alexandria database"}, "ground_state": {"method": "r²SCAN+rVV10", "program": "dft", "energy_above_hull_meV_per_atom": 60, "band_gap_eV": 5.36, "magnetic_order": "none"}, "notes_on_the_results": {"notes": ["The gap with spin–orbit coupling is HSE06's, less the 0.02 eV that the coupling takes from the gap in r²SCAN on this structure."], "on_the_method": {"known_error": "In our tests on 19 halides to which it gave over 6 eV, HSE06 was 2 eV narrower than the measured gap on average."}}, "run_times": {"this_property": ["HSE06 single point with band energies (16 atoms, 12 k-points, bands at 4 k-points): 23 s on 16 vCPUs (Intel Xeon).", "r²SCAN single point, 2 runs (16 atoms): 26 s (24 k-points) and 30 s (80 k-points) on 4 vCPUs (Intel Xeon).", "r²SCAN single point with band energies (16 atoms, 24 k-points, bands at 44 k-points): 12 s on 16 vCPUs (Intel Xeon).", "r²SCAN single point with band energies (16 atoms, 24 k-points, bands at 15 k-points): 35 s on 4 vCPUs (Intel Xeon).", "r²SCAN+SOC single point with band energies (16 atoms, 24 k-points, with a search for the band edges over many further k-points): 20 s on 16 vCPUs (Intel Xeon).", "Together these used 21 vCPU-minutes.", "Of these, the runs added for a study of the band edges with spin–orbit coupling (methods run: r²SCAN, r²SCAN+SOC) used 15 vCPU-minutes.", "A calculation may also rest on runs that weren't added for it."]}}